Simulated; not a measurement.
{"formula": "MnFe2Ir", "space_group": "P4/mmm", "property": "magnetic moments under pressure", "method": {"name": "r²SCAN, from cells of slightly less and more volume with the shape and atoms relaxed, at 0 K", "program": "dft", "known_error": "In our tests of r²SCAN on three strongly magnetic metals, the net moment's fall with pressure was within 12% of the measured one in two of them, but three times too small in YFe₂, and in 29 crystals whose d ln m/d ln V was 1 or more, another meta-GGA found no magnetic order in half, and typically differed by a factor of two in the rest."}, "notes": ["The values leave out spin–orbit coupling.", "The remaining notes are on the crystal's structure and ground state.", "r²SCAN puts the magnetic metals Cr, Fe and Co too low in energy beside many of their compounds, so one that has been made can seem unstable, most of all where that element is among its competing phases.", "r²SCAN can give a metal moments that are too large, or that the real one lacks, and can choose the wrong order."], "structure": {"cell": {"a": 3.653, "c": 3.851}, "sites": [["Mn", "1a", 0, 0, 0], ["Fe", "2e", 0, 0.5, 0.5], ["Ir", "1c", 0.5, 0.5, 0]], "relaxed_in": "r²SCAN", "starting_structure": "a calculated one from the Alexandria database"}, "values": {"log_moment_slope_with_log_volume": 0.8, "hydrostatic_bulk_modulus_GPa": 182}, "ground_state": {"method": "r²SCAN", "program": "dft", "energy_above_hull_meV_per_atom": 51, "magnetic_order": "ferrimagnetic"}, "notes_on_the_results": {"notes": ["With 2% less and more volume (steps of 0.02 in ln V), and the shape and atoms relaxed, in the same magnetic order, the pressure changes by +3.80 and −3.49 GPa, which is a bulk modulus of 182 GPa. Each 1% of volume changes a by 0.29% and c by 0.42%.", "The integral of the spin density's size, which is 2.48 μB per atom, changes by −1.65% when squeezed and by +1.56% when stretched, so d ln m/d ln V is 0.80. The net moment changes by −0.024 and +0.020 μB per formula unit."]}, "run_times": {"this_property": ["r²SCAN relaxation in a fixed cell, 7 runs (4 atoms, 3,888 k-points, spin-polarised, 1 step): 7 to 14 s each on 16 vCPUs, summing to 78 s."]}}